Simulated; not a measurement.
{"formula": "La4RuSe2S", "space_group": "P2/m", "property": "electric field gradients and quadrupole couplings", "method": {"name": "r²SCAN+rVV10", "program": "dft", "known_error": "In our tests on 74 crystals, 83 quadrupole couplings of various elements lay typically 10% from the measured ones, and within 25% four times in five, though small ones can be far off."}, "notes": ["The gradients are for atoms at rest. Vzz is the tensor's principal value of largest size. A coupling is the size of eQVzz/h, for the isotope's tabulated quadrupole moment Q (Stone, IAEA, INDC(NDS)-0833, 2021). A site's number counts its element's sites in the structure's order."], "caution": "Some of these results are doubtful; see the notes after them.", "values": {"sites": {"La1": {"Vzz_1e21_V_per_m2": 4.16, "asymmetry": 0.6, "Vzz_axis": "towards a neighbouring Ru", "isotope": "139La", "quadrupole_coupling_size_MHz": 20.7, "highest_NQR_line_MHz": 4.27}, "La2": {"Vzz_1e21_V_per_m2": -2.86, "asymmetry": 0.05, "Vzz_axis": "at 46° to its shortest bond (to Ru)", "isotope": "139La", "quadrupole_coupling_size_MHz": 14.2, "highest_NQR_line_MHz": 3.05}, "Ru": {"Vzz_1e21_V_per_m2": 12.4, "asymmetry": 0.16, "isotope": "101Ru", "quadrupole_coupling_size_MHz": 138, "highest_NQR_line_MHz": 41.2}, "Se1": {"Vzz_1e21_V_per_m2": -3.53, "asymmetry": 0.66}, "Se2": {"Vzz_1e21_V_per_m2": 2.94, "asymmetry": 0.27}, "S": {"Vzz_1e21_V_per_m2": -1.85, "asymmetry": 0.33, "isotope": "33S", "quadrupole_coupling_size_MHz": 3.11, "highest_NQR_line_MHz": 1.58}}}, "structure": {"cell": {"a": 7.348, "b": 4.191, "c": 7.469, "beta": 107.54}, "sites": [["La", "2m", 0.2383, 0, 0.775], ["La", "2n", 0.2389, 0.5, 0.2315], ["Ru", "1a", 0, 0, 0], ["Se", "1f", 0, 0.5, 0.5], ["Se", "1g", 0.5, 0, 0.5], ["S", "1e", 0.5, 0.5, 0]], "relaxed_in": "r²SCAN+rVV10", "starting_structure": "a calculated one from the Alexandria database"}, "ground_state": {"method": "r²SCAN+rVV10", "program": "dft", "energy_above_hull_meV_per_atom": 37, "magnetic_order": "none"}, "notes_on_the_results": {"notes": ["At Ru, Se1, Se2 and S, a coarser mesh of k-points may change the gradient by up to a quarter, or by 0.04 × 10²¹ V/m² where it is small."]}, "run_times": {"this_property": ["r²SCAN+rVV10 single point with electric field gradients, 2 runs (8 atoms): 23 s (864 k-points) and 34 s (1,760 k-points) on 16 vCPUs (AMD EPYC)."]}}